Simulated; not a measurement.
{"formula": "GaAl3O6", "space_group": "P-1", "property": "phonon spectrum", "method": {"name": "harmonic phonons by finite displacements in r²SCAN", "program": "The DFT code for the forces and phonopy 4.13 for the interpolation, with our own scripts for the force constants and sums", "known_error": "In our tests of r²SCAN on insulators without moments, the highest optical frequency at Γ, without any longitudinal shift, was typically 1.3% from the measured one (91 crystals) and the entropy at 298 K 1.2% (62), with nine in ten within about 6 and 4%, but one soft polar mode was 30% too low."}, "notes": ["The force constants are from frozen waves at 8 distinct wavevectors, on a superlattice that is at least 11 Å across.", "The LO–TO splitting is from Born charges and ε∞ found by perturbation theory with r²SCAN.", "The optical frequencies at Γ are without the shift of the longitudinal modes.", "The sums over the modes are given whether or not the crystal survives to each temperature, and leave out anharmonicity and thermal expansion.", "An instability between the calculated wavevectors could be missed, as could a weak one to a uniform strain.", "The Debye temperature is that of a Debye spectrum with the same mean frequency, and can lie far from the usual one, which rests on the sound waves.", "The dispersion's lines are in the reciprocal axes of the conventional cell, and run from Γ up to the wave that doubles the primitive cell. A point with * is interpolated, which is least sure for the lowest branches, and can make a real mode imaginary. At ζ = 0 the longitudinal modes have their shift for that direction.", "Wavevectors q are in the reciprocal axes of the conventional cell.", "The remaining notes are on the crystal's structure and ground state.", "The gap in r²SCAN is typically 20 to 30% too narrow, by our tests."], "values": {"has_imaginary_modes": false, "highest_frequency_cm-1": 910, "optical_frequencies_at_gamma_cm-1": [145, 160, 188, 188, 221, 231, 234, 237, 252, 254, 281, 283, 300, 304, 331, 332, 342, 344, 348, 379, 380, 400, 401, 426, 435, 436, 456, 470, 483, 497, 507, 516, 523, 529, 547, 554, 556, 574, 585, 589, 623, 624, 662, 673, 682, 694, 696, 726, 733, 765, 766, 769, 772, 777, 788, 818, 821], "highest_longitudinal_frequency_at_gamma_cm-1": 910, "frequencies_at_zone_boundary_cm-1": {"q = (1/2, 0, 1/2)": [97, 111, 147, 175, 180, 188, 205, 222, 224, 230, 262, 268, 273, 291, 307, 326, 328, 337, 346, 346, 356, 360, 373, 392, 401, 407, 419, 431, 437, 440, 453, 468, 491, 506, 507, 514, 519, 542, 544, 563, 563, 569, 579, 616, 655, 663, 673, 680, 691, 708, 764, 766, 768, 769, 776, 778, 792, 831, 836, 887], "q = (1/2, 0, 0)": [108, 111, 121, 158, 193, 198, 208, 223, 228, 239, 250, 266, 272, 281, 292, 323, 326, 337, 337, 347, 351, 359, 381, 381, 402, 410, 426, 430, 435, 450, 458, 465, 509, 509, 514, 520, 530, 545, 552, 561, 563, 567, 579, 616, 654, 668, 674, 680, 705, 716, 756, 760, 766, 769, 773, 782, 791, 803, 811, 906], "q = (0, 1/2, 0)": [113, 126, 138, 147, 195, 208, 210, 218, 223, 234, 264, 265, 283, 294, 294, 309, 314, 319, 337, 344, 363, 386, 387, 400, 402, 410, 423, 443, 455, 462, 464, 467, 479, 486, 499, 506, 522, 526, 540, 542, 568, 576, 626, 634, 651, 662, 669, 675, 701, 726, 728, 744, 758, 764, 783, 790, 790, 799, 868, 874], "q = (0, 0, 1/2)": [118, 121, 143, 159, 163, 183, 185, 213, 234, 236, 246, 246, 257, 285, 289, 293, 312, 318, 333, 341, 342, 342, 347, 383, 395, 400, 410, 430, 440, 465, 471, 478, 496, 506, 524, 529, 549, 550, 562, 574, 579, 582, 590, 625, 662, 669, 675, 689, 693, 724, 726, 763, 763, 769, 772, 778, 784, 797, 824, 890], "q = (0, 1/2, 1/2)": [132, 147, 157, 168, 178, 187, 202, 216, 218, 232, 266, 273, 283, 288, 295, 305, 326, 329, 343, 348, 377, 384, 396, 410, 414, 425, 429, 433, 437, 438, 443, 446, 476, 486, 487, 494, 505, 508, 541, 546, 585, 590, 606, 620, 655, 663, 671, 675, 700, 725, 739, 745, 774, 778, 783, 788, 811, 816, 847, 856], "q = (1/2, 1/2, 0)": [135, 154, 176, 196, 201, 210, 215, 222, 244, 245, 251, 268, 288, 291, 308, 313, 319, 328, 356, 366, 377, 383, 386, 390, 399, 400, 433, 433, 452, 453, 473, 476, 484, 491, 491, 497, 501, 505, 523, 529, 577, 583, 605, 611, 640, 654, 681, 697, 715, 722, 727, 728, 762, 776, 778, 784, 804, 808, 859, 881], "q = (1/2, 1/2, 1/2)": [156, 171, 177, 201, 215, 216, 220, 224, 230, 257, 275, 276, 294, 300, 315, 330, 332, 336, 348, 353, 373, 374, 383, 388, 397, 407, 419, 430, 436, 446, 450, 451, 483, 484, 490, 496, 503, 505, 516, 534, 580, 585, 596, 610, 637, 649, 687, 708, 714, 716, 735, 741, 772, 775, 781, 792, 815, 821, 839, 871]}, "dispersion_cm-1": {"(ζ, 0, 0)": {"ζ = 0": [0, 0, 0, 145, 160, 188, 189, 222, 234, 237, 241, 252, 255, 281, 292, 300, 314, 332, 343, 344, 345, 350, 380, 380, 400, 401, 426, 435, 436, 456, 471, 483, 497, 508, 523, 529, 547, 554, 556, 561, 574, 585, 591, 624, 662, 673, 676, 694, 695, 726, 729, 745, 765, 767, 769, 772, 777, 806, 821, 902], "ζ = 1/4*": [62, 70, 138, 141, 172, 187, 203, 209, 236, 238, 247, 253, 266, 276, 301, 308, 318, 337, 341, 348, 353, 366, 371, 379, 385, 401, 424, 428, 452, 457, 466, 482, 499, 506, 522, 524, 539, 548, 552, 564, 568, 572, 585, 620, 661, 666, 675, 687, 701, 715, 743, 756, 767, 769, 772, 784, 785, 801, 812, 905], "ζ = 1/2": [108, 111, 121, 158, 193, 198, 208, 223, 228, 239, 250, 266, 272, 281, 292, 323, 326, 337, 337, 347, 351, 359, 381, 381, 402, 410, 426, 430, 435, 450, 458, 465, 509, 509, 514, 520, 530, 545, 552, 561, 563, 567, 579, 616, 654, 668, 674, 680, 705, 716, 756, 760, 766, 769, 773, 782, 791, 803, 811, 906]}, "(0, ζ, 0)": {"ζ = 0": [0, 0, 0, 145, 160, 188, 189, 222, 231, 234, 237, 252, 254, 281, 284, 300, 304, 332, 332, 343, 348, 370, 380, 384, 400, 401, 426, 435, 436, 456, 471, 483, 497, 516, 523, 529, 545, 554, 556, 574, 585, 589, 618, 624, 636, 662, 673, 687, 694, 715, 726, 737, 765, 767, 772, 777, 788, 817, 821, 900], "ζ = 1/4*": [59, 79, 135, 161, 173, 182, 201, 213, 225, 241, 252, 262, 268, 281, 285, 301, 302, 321, 340, 344, 364, 369, 389, 395, 402, 418, 425, 431, 439, 444, 465, 486, 492, 501, 518, 532, 535, 538, 540, 552, 570, 586, 620, 635, 643, 664, 666, 680, 700, 722, 727, 740, 762, 764, 775, 780, 790, 812, 839, 893], "ζ = 1/2": [113, 126, 138, 147, 195, 208, 210, 218, 223, 234, 264, 265, 283, 294, 294, 309, 314, 319, 337, 344, 363, 386, 387, 400, 402, 410, 423, 443, 455, 462, 464, 467, 479, 486, 499, 506, 522, 526, 540, 542, 568, 576, 626, 634, 651, 662, 669, 675, 701, 726, 728, 744, 758, 764, 783, 790, 790, 799, 868, 874]}, "(0, 0, ζ)": {"ζ = 0": [0, 0, 0, 145, 160, 188, 190, 221, 231, 234, 237, 252, 254, 281, 284, 300, 306, 332, 341, 343, 346, 354, 380, 386, 400, 403, 426, 435, 436, 456, 470, 483, 497, 508, 523, 529, 543, 550, 556, 574, 585, 587, 597, 624, 662, 673, 681, 688, 694, 698, 726, 763, 765, 769, 772, 777, 782, 789, 821, 901], "ζ = 1/4*": [73, 77, 111, 144, 167, 186, 192, 205, 232, 234, 243, 255, 263, 274, 291, 297, 311, 322, 337, 344, 347, 349, 360, 381, 397, 402, 413, 434, 440, 462, 478, 485, 495, 507, 524, 528, 537, 554, 556, 566, 581, 589, 598, 625, 662, 670, 682, 685, 697, 712, 725, 762, 766, 770, 771, 777, 784, 792, 823, 896], "ζ = 1/2": [118, 121, 143, 159, 163, 183, 185, 213, 234, 236, 246, 246, 257, 285, 289, 293, 312, 318, 333, 341, 342, 342, 347, 383, 395, 400, 410, 430, 440, 465, 471, 478, 496, 506, 524, 529, 549, 550, 562, 574, 579, 582, 590, 625, 662, 669, 675, 689, 693, 724, 726, 763, 763, 769, 772, 778, 784, 797, 824, 890]}}, "density_of_states": {"bin_width_cm-1": 50, "percent_of_modes": [0, 1, 3, 6, 7, 8, 8, 7, 9, 8, 9, 6, 3, 6, 5, 9, 4, 2, 0]}, "mean_frequency_cm-1": 473, "mean_frequency_by_element_cm-1": {"Ga": 265, "Al": 437, "O": 526}, "debye_temperature_of_the_mean_frequency_K": 907, "widest_gap_cm-1": 0, "zero_point_energy_meV_per_atom": 87.9, "vibrational_free_energy_meV_per_atom": {"50 K": 88, "100 K": 87, "200 K": 83, "298 K": 73, "600 K": 11, "1000 K": -124}, "vibrational_entropy_J_per_K_mol_atoms": {"50 K": 0.3, "100 K": 1.8, "200 K": 6.9, "298 K": 12.5, "600 K": 26.2, "1000 K": 38.0}, "isochoric_heat_capacity_J_per_K_mol_atoms": {"50 K": 0.8, "100 K": 4.1, "200 K": 11.4, "298 K": 16.4, "600 K": 22.1, "1000 K": 23.8}, "isochoric_specific_heat_at_298_K_J_per_g_K": 0.663, "mean_on_site_force_constant_N_per_m": {"Ga": 405, "Al": 356, "O": 298}, "rms_displacement_along_one_axis_at_298_K_Å": {"Ga": 0.058, "Al": 0.059, "O": 0.065}, "rms_displacement_along_one_axis_at_0_K_Å": {"Ga": 0.035, "Al": 0.042, "O": 0.05}, "rms_displacement_by_axis_at_298_K_Å": {"Ga": {"a": 0.055, "b": 0.056, "c": 0.062}, "Al": {"a": 0.06, "b": 0.057, "c": 0.06}, "O": {"a": 0.066, "b": 0.063, "c": 0.066}}}, "structure": {"cell": {"a": 5.67, "b": 5.864, "c": 6.13, "alpha": 76.17, "beta": 76.28, "gamma": 89.99}, "sites": [["Ga", "2i", 0.2041, 0.2051, 0.181], ["Al", "2i", 0.2035, 0.7043, 0.1822], ["Al", "2i", 0.3173, 0.0799, 0.6822], ["Al", "2i", 0.3179, 0.579, 0.6813], ["O", "2i", 0.1093, 0.3299, 0.6803], ["O", "2i", 0.1165, 0.8329, 0.6678], ["O", "2i", 0.2577, 0.5078, 0.003], ["O", "2i", 0.2586, 0.9907, 0.0034], ["O", "2i", 0.433, 0.6613, 0.3453], ["O", "2i", 0.4389, 0.1643, 0.3518]], "relaxed_in": "r²SCAN", "starting_structure": "an ordered model of a disordered alloy, made by putting other elements into a structure from the Materials Project or the Crystallography Open Database and relaxing it with the learned potential PET-OMat"}, "ground_state": {"method": "r²SCAN", "program": "dft", "energy_above_hull_meV_per_atom": 12, "magnetic_order": "none"}, "notes_on_the_results": {"notes": ["The zone's boundary is listed only where a wave doubles the cell. The softest mode there has 41% of its kinetic energy on Ga, 30% on Al and 28% on O, and moves the atoms mostly along b.", "The spectrum has no gap wider than 6 cm⁻¹."]}, "run_times": {"this_property": ["r²SCAN single point, 61 runs (20 atoms, 4×4×4 k-mesh): 15 to 21 s each on 4 vCPUs (AMD EPYC), summing to 18 min.", "r²SCAN single point, 210 runs (40 atoms, 32 k-points): 8 to 18 s each on 16 vCPUs (AMD EPYC), summing to 41 min.", "r²SCAN DFPT permittivity and Born charges with their ground state (20 atoms, 48 k-points, further k-points of its own for the field's response): 11 s on 16 vCPUs (AMD EPYC).", "phonopy, phonon spectrum and thermal properties from given force constants (20 atoms): 10 s on 4 vCPUs (AMD EPYC).", "phonopy, phonon density of states from given force constants (20 atoms): 14 s on 4 vCPUs (Intel Xeon).", "phonopy, phonon dispersion from given force constants (20 atoms): 1 s on 4 vCPUs (Intel Xeon).", "Together these used 12 vCPU-hours."]}}